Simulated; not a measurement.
{"material": "PbI₂ on ZrNBr", "family": "stacked monolayers of unlike semiconductors", "design": {"first": "ZrNBr", "second": "PbI2"}, "what": "The band offsets of one monolayer on another. The barrier for an electron is the second sheet's conduction edge less the first's, and for a hole the first's valence edge less the second's. Where a sheet's two faces are of different elements, the one named last faces the other sheet. A polar sheet's free structure may be given either way up. No sheet's stability was tested. Structures are Cartesian, in Å.", "method": "The programs are VASP 6.6.1 (our patched build r9) and our DFT code, both without spin polarisation. Each free sheet is relaxed in r²SCAN+rVV10 in VASP, within its structure type, after a rough relaxation in PBEsol. Its band edges against the vacuum are from HSE06 in VASP, plus a shift by spin–orbit coupling. Its r²SCAN edges, which are given for comparison, are also VASP's, without the coupling. For ZrNBr, the spin–orbit shift is from r²SCAN in VASP. For PbI₂, the spin–orbit shift is the difference between HSE06's bands with and without the coupling, in our DFT code. That sheet's bands are then interpolated onto a finer k-mesh, with the help of r²SCAN's bands with the coupling, also from our DFT code. A slightly strained common cell gives the spacing, the binding and the dipole that joining makes, which is added to the offsets. The stack is relaxed in r²SCAN+rVV10 in VASP, with no dipole correction. Its binding and dipole are from single points in r²SCAN+rVV10 in our DFT code, with a dipole correction and without spin–orbit coupling. The common cell stands for a twisted or incommensurate stack, on which the spacing and binding depend. The sheets' mixing of states and screening of each other are left out, as are excitons, and an alloy is one ordered cell. The check against measurements used only VASP, with spin–orbit shifts from r²SCAN, so the steps in our DFT code are untested against measurement.", "check_against_measurements": {"summary": "No barrier for electrons was scored against a measurement in this family. Five between dichalcogenides of Mo, W or Pt were missed by 0.07 eV on average (Baranowski 2017, Li 2021, Catanzaro 2023, Zhao 2024, Zhang 2025). The one that was found for another sheet, from MoS₂ into BN, is converted from two measurements for holes that disagree (Xing 2020, Huberich 2026), and the calculation is 1.3 eV under their mean. The barrier for holes failed its check, mostly through doubtful measurements that it missed by up to 2.8 eV, as from WSe₂ into SnS₂ (Zribi 2019). It was 0.4 to 0.5 eV too small into BN from three dichalcogenides (Ulstrup 2019, Sushko 2020, Magorrian 2022), and 0.4 too large from MoSe₂ into PbI₂ (Xiao 2020). From WS₂ into GaS it is 0.97 eV, against 0.58 for stoichiometric GaS and 0.92 for a sulphur-poor film (Lu 2021). The least change below is a guess from those misses. No binding energy was checked.", "properties": {"barrier for electrons": {"bar": "unchecked", "least_change_taken_as_resolved": "0.6 eV"}}, "failed": {"barrier for holes": "an error in a change of 1.12 eV, against a bar of 0.35 and 1.07 for predicting no change, mostly through three doubtful measurements among nine"}}, "caution": "Some of these results are doubtful; see the notes after them.", "first": {"name": "ZrNBr", "formula": "ZrNBr", "structure_type": "like β-ZrNCl", "edges_against_the_facing_vacuum_eV": {"r2SCAN": {"valence": -6.582, "conduction": -4.626}, "HSE06": {"valence": -6.989, "conduction": -4.391}, "HSE06_with_spin_orbit_shift": {"valence": -6.968, "conduction": -4.389}}, "edges_in_this_cell's_zone": ["0.15 Å⁻¹ from Γ", "K"], "gap_eV": 2.579, "least_direct_gap_eV": 3.064, "vacuum_rise_from_far_to_facing_side_eV": -0.0, "before_relaxing": {"symbols": ["Br", "Zr", "N", "N", "Zr", "Br"], "cell": [[3.62, 0.0, 0.0], [-1.81, 3.135012, 0.0], [0.0, 0.0, 20.678366]], "positions": [[1.81, 1.045004, 7.0], [0.0, 0.0, 9.039183], [-0.0, 2.090008, 9.489183], [0.0, 0.0, 11.189183], [-0.0, 2.090008, 11.639183], [1.81, 1.045004, 13.678366]]}, "relaxed": {"symbols": ["Br", "Zr", "N", "N", "Zr", "Br"], "cell": [[3.643729, 0.0, 0.0], [-1.821864, 3.155562, 0.0], [0.0, 0.0, 20.557215]], "positions": [[1.821864, 1.051854, 7.0], [0.0, -0.0, 8.977796], [0.0, 2.103708, 9.415787], [0.0, -0.0, 11.141428], [0.0, 2.103708, 11.579419], [1.821864, 1.051854, 13.557215]]}}, "second": {"name": "PbI2", "formula": "PbI2", "structure_type": "octahedra, like CdI₂", "edges_against_the_facing_vacuum_eV": {"r2SCAN": {"valence": -6.648, "conduction": -3.652}, "HSE06": {"valence": -6.923, "conduction": -3.611}, "HSE06_with_spin_orbit_shift": {"valence": -6.747, "conduction": -4.297}}, "edges_in_this_cell's_zone": ["0.29 Å⁻¹ from Γ", "Γ"], "gap_eV": 2.45, "least_direct_gap_eV": 2.702, "vacuum_rise_from_far_to_facing_side_eV": 0.0, "before_relaxing": {"symbols": ["I", "Pb", "I"], "cell": [[4.4902, 0.0, 0.0], [-2.2451, 3.888627, 0.0], [0.0, 0.0, 17.543427]], "positions": [[0.0, 2.592418, 7.0], [0.0, 0.0, 8.771713], [2.2451, 1.296209, 10.543427]]}, "relaxed": {"symbols": ["I", "Pb", "I"], "cell": [[4.564774, 0.0, 0.0], [-2.282387, 3.95321, 0.0], [0.0, 0.0, 17.767776]], "positions": [[-0.0, 2.635473, 7.0], [-0.0, 0.0, 8.883888], [2.282387, 1.317737, 10.767776]]}}, "alignment": "type II, with electrons in ZrNBr and holes in PbI₂, 2.34 eV apart", "barriers_from_first_into_second_eV": {"electron": 0.106, "hole": -0.236}, "stack": {"principal_strains": [[-0.0261, -0.0261], [0.0284, 0.0284]], "spacing_A": 3.623, "rigid_binding_meV_per_A2": 10.24, "rise_of_second_sheet_by_the_dipole_eV": 0.014, "before_relaxing": {"symbols": ["Br", "Zr", "N", "N", "Zr", "Br", "Br", "Zr", "N", "N", "Zr", "Br", "Br", "Zr", "N", "N", "Zr", "Br", "Br", "Zr", "N", "N", "Zr", "Br", "Br", "Zr", "N", "N", "Zr", "Br", "Br", "Zr", "N", "N", "Zr", "Br", "Br", "Zr", "N", "N", "Zr", "Br", "I", "Pb", "I", "I", "Pb", "I", "I", "Pb", "I", "I", "Pb", "I"], "cell": [[9.38845, 0.0, 0.0], [4.694225, 8.130636, 0.0], [0.0, 0.0, 27.834991]], "positions": [[10.059053, 7.356289, 7.0], [11.40026, 5.807597, 8.977796], [9.38845, 5.420423, 9.415787], [11.40026, 5.807597, 11.141428], [9.38845, 5.420423, 11.579419], [10.059053, 7.356289, 13.557215], [7.376639, 5.03325, 7.0], [8.717846, 3.484558, 8.977796], [6.706035, 3.097385, 9.415787], [8.717846, 3.484558, 11.141428], [6.706035, 3.097385, 11.579419], [7.376639, 5.03325, 13.557215], [4.694225, 2.710211, 7.0], [6.035432, 1.161519, 8.977796], [4.023621, 0.774346, 9.415787], [6.035432, 1.161519, 11.141428], [4.023621, 0.774346, 11.579419], [4.694225, 2.710211, 13.557215], [2.011811, 0.387172, 7.0], [8.047242, 6.969116, 8.977796], [6.035432, 6.581943, 9.415787], [8.047242, 6.969116, 11.141428], [6.035432, 6.581943, 11.579419], [2.011811, 0.387172, 13.557215], [4.023621, 6.194769, 7.0], [5.364828, 4.646078, 8.977796], [3.353018, 4.258904, 9.415787], [5.364828, 4.646078, 11.141428], [3.353018, 4.258904, 11.579419], [4.023621, 6.194769, 13.557215], [10.729657, 3.871731, 7.0], [2.682414, 2.323039, 8.977796], [10.059053, 1.935865, 9.415787], [2.682414, 2.323039, 11.141428], [10.059053, 1.935865, 11.579419], [10.729657, 3.871731, 13.557215], [8.047243, 1.548692, 7.0], [0.0, 0.0, 8.977796], [12.070864, 7.743462, 9.415787], [0.0, 0.0, 11.141428], [12.070864, 7.743462, 11.579419], [8.047243, 1.548692, 13.557215], [5.004224, 2.880212, 20.834991], [2.657112, 4.235318, 18.951103], [2.657113, 1.525106, 17.067215], [9.698449, 2.880212, 20.834991], [7.351337, 4.235318, 18.951103], [7.351338, 1.525106, 17.067215], [7.351337, 6.94553, 20.834991], [0.31, 0.17, 18.951103], [5.004225, 5.590424, 17.067215], [12.045562, 6.94553, 20.834991], [5.004225, 0.17, 18.951103], [9.69845, 5.590424, 17.067215]]}, "relaxed": {"symbols": ["Br", "Zr", "N", "N", "Zr", "Br", "Br", "Zr", "N", "N", "Zr", "Br", "Br", "Zr", "N", "N", "Zr", "Br", "Br", "Zr", "N", "N", "Zr", "Br", "Br", "Zr", "N", "N", "Zr", "Br", "Br", "Zr", "N", "N", "Zr", "Br", "Br", "Zr", "N", "N", "Zr", "Br", "I", "Pb", "I", "I", "Pb", "I", "I", "Pb", "I", "I", "Pb", "I"], "cell": [[9.38845, 0.0, 0.0], [4.694225, 8.130636, 0.0], [0.0, 0.0, 27.961532]], "positions": [[10.058027, 7.356506, 7.000016], [11.399536, 5.807395, 9.008552], [9.38839, 5.420972, 9.47822], [11.398402, 5.807234, 11.226359], [9.388557, 5.420528, 11.697197], [10.060238, 7.363303, 13.708325], [7.376996, 5.03233, 7.0], [8.718497, 3.48541, 9.008608], [6.706728, 3.098192, 9.478692], [8.719441, 3.486261, 11.225778], [6.707284, 3.097798, 11.696212], [7.376555, 5.031122, 13.714135], [4.694196, 2.71028, 7.000031], [6.034416, 1.162711, 9.008808], [4.023335, 0.773457, 9.478985], [6.033417, 1.163781, 11.225913], [4.023523, 0.773351, 11.698014], [4.696693, 2.711166, 13.71687], [2.012191, 0.387276, 7.000667], [8.047493, 6.968541, 9.008803], [6.036005, 6.580439, 9.478243], [8.047319, 6.967732, 11.227861], [6.033883, 6.580468, 11.694568], [2.006842, 0.378065, 13.697304], [4.023729, 6.194464, 7.000707], [5.364621, 4.645285, 9.009228], [3.352709, 4.25911, 9.479314], [5.36384, 4.64461, 11.228295], [3.3522, 4.259418, 11.697901], [4.014017, 6.200638, 13.693238], [10.730512, 3.872557, 7.000137], [2.683942, 2.323118, 9.009291], [10.060427, 1.936552, 9.477616], [2.685303, 2.322852, 11.228298], [10.060947, 1.935034, 11.6918], [10.731982, 3.86826, 13.710785], [8.047084, 1.548925, 7.000667], [0.00055, -0.000205, 9.009368], [12.069721, 7.743879, 9.47725], [0.000829, -0.001108, 11.221602], [12.070185, 7.745092, 11.69029], [8.056282, 1.549202, 13.682509], [5.003147, 2.880212, 20.960165], [2.655226, 4.233481, 19.139742], [2.661708, 1.537587, 17.322004], [9.701835, 2.878115, 20.959948], [7.350268, 4.238245, 19.142677], [7.33577, 1.523583, 17.342263], [7.348036, 6.945916, 20.961532], [0.311652, 0.169102, 19.144295], [5.017313, 5.583096, 17.326783], [12.046745, 6.947698, 20.959403], [5.002323, 0.168764, 19.142081], [9.695995, 5.588073, 17.313295]]}}, "notes_on_the_results": {"warnings": ["One barrier is too near zero for this method to settle the type of alignment."]}, "run_times": ["HSE06 bands of a free sheet in our DFT code, on 12×12 k-points (3 atoms): 80 s on 16 vCPUs (Intel Xeon).", "HSE06 bands of a free sheet with spin–orbit coupling in our DFT code, on 12×12 k-points (3 atoms): 552 s on 16 vCPUs (Intel Xeon).", "r²SCAN bands of a free sheet with spin–orbit coupling in our DFT code, on 24×24 k-points (3 atoms): 36 s on 16 vCPUs (Intel Xeon).", "single point in r²SCAN+rVV10, in our DFT code, 3 runs (12 to 54 atoms): 28 to 99 s each on 8 vCPUs (AMD EPYC, Intel Xeon)."]}